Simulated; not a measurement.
{"formula": "Ba2GaWO6", "space_group": "R-3m", "property": "band gap", "method": {"name": "HSE06, without phonons or spin–orbit coupling", "program": "dft", "known_error": "In our one test on a magnet of a 4d or 5d metal HSE06's gap was about 2 eV wider than the measured one, and in 44 magnetic insulators of 3d metals it missed by 0.7 eV on average."}, "notes": ["The least direct gap is taken within one spin.", "HSE06's band edges were sought on its k-mesh, at points where the ground state's bands lie at or near their edges, and where its own levels pointed to a narrower gap. So a place that symmetry doesn't fix is usually taken from those bands, and is only rough.", "Spin–orbit coupling, which is left out, may change this gap.", "An atomic sphere holds only a third to three quarters of a 4d or 5d ion's spin.", "Coordinates of k are in the reciprocal axes of the conventional cell.", "The remaining notes are on the crystal's structure and ground state.", "The gap in r²SCAN+U may be too narrow, but a U on Mo or W can also open a gap in a crystal that is really a metal.", "The magnetic orders were compared without spin–orbit coupling, which is strong on W, and can change which is lowest.", "r²SCAN+U can choose the wrong magnetic order, or give one to a crystal that really has none.", "A U can give moments to a compound with one d electron that really has none, as it does the metal SrVO₃, and VO₂, whose ions really pair."], "caution": "Some of these results are doubtful; see the notes after them.", "structure": {"cell": {"a": 5.806, "c": 28.214}, "sites": [["Ba", "6c", 0, 0, 0.1278], ["Ba", "6c", 0, 0, 0.2832], ["Ga", "6c", 0, 0, 0.405], ["W", "3a", 0, 0, 0], ["W", "3b", 0, 0, 0.5], ["O", "18h", 0.1534, 0.8466, 0.4565], ["O", "18h", 0.1647, 0.8353, 0.0388]], "relaxed_in": "r²SCAN+U (U = 3 eV on W)", "starting_structure": "a calculated one from the Alexandria database"}, "values": {"band_gap_eV": 1.18, "gap_type": "indirect", "valence_top_at": "near k = (0.4, 0.19, 0.5)", "conduction_bottom_at": "zone-boundary point k = (0, 0, 1.5)", "least_direct_gap_eV": 1.24, "least_direct_gap_at": "zone-boundary point k = (0.5, 0, 0.5)", "band_gap_with_spin_orbit_eV": null, "sizes_of_the_largest_moments_within_atomic_spheres_μB": {"W": 0.45}}, "ground_state": {"method": "r²SCAN+U", "program": "dft", "energy_above_hull_meV_per_atom": 86, "band_gap_eV": 1.26, "band_gap_with_spin_orbit_eV": 1.16, "magnetic_order": "ferromagnetic"}, "notes_on_the_results": {"notes": ["Both edges belong to the majority spin.", "HSE06 can hold up moments and open a false gap in a compound of a 4d or 5d metal that is really a metal, as many ruthenates and molybdates are.", "HSE06 with spin–orbit coupling isn't set up here for magnets. The change that the coupling makes in r²SCAN+U would leave a gap of 1.08 eV, but what it does to this partly filled shell there needn't hold in HSE06.", "The remaining notes are on the crystal's structure and ground state.", "The lowest calculated mixture of competing phases rests on the fitted energy of W, with which that metal's compounds are usually off by 0.1 eV for each of its atoms, and seldom by over 0.3. Alloys and other metal-rich compounds of W are left out in r²SCAN+U, and one of them might lower the mixture."]}, "run_times": {"this_property": ["HSE06 single point with band energies, 2 runs (20 atoms, 36 k-points, bands at 3 k-points, spin-polarised): 63 to 67 s each on 16 vCPUs (AMD EPYC).", "PBEsol+U single point, 2 runs (20 atoms, 16 k-points, spin-polarised): 8 to 9 s each on 4 vCPUs (AMD EPYC).", "PBEsol+U search for the lowest filling of the orbitals (20 atoms, 16 k-points, spin-polarised, light settings): 71 s on 4 vCPUs (AMD EPYC).", "Together these used 41 vCPU-minutes."]}}